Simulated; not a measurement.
{"formula": "MgZr2Al3", "space_group": "R-3m", "property": "relaxed structure and formation energy", "method": {"name": "r²SCAN", "program": "dft", "known_error": "On alloys and other crystals with few anions or none in our tests, it missed measured formation enthalpies by 0.05 eV per atom and volumes by 1.5% on average. Its competing phases and elements may have used any of our builds. Put on one zero, their energies agreed within 0.13 meV per atom in nine of ten, but about one magnetic run in fifty ended in another state."}, "notes": ["A learned potential took the relaxation's first steps, and DFT finished it. No distortion of lower symmetry was looked for, except any that an order of spins or orbitals brings, so the crystal may be unstable against one.", "The hull is built from a list of measured and predicted phases of these elements, in the same method. Most of those were relaxed by a learned potential and then loosely by DFT, which in a few left the potential's cell as it was.", "In our tests the cohesive energies of 22 transition metals missed by 0.4 eV per atom on average, and a compound carries its elements' errors in proportion.", "The states at the Fermi level are averaged over about 0.1 eV.", "The formation energy is relative to hcp Mg, ω-Zr (lower in r²SCAN than its usual form) and fcc Al.", "Our list of phases has no other structure of this formula, so none was compared."], "values": {"formation_energy_eV_per_atom": -0.424, "energy_above_hull_meV_per_atom": 60, "cohesive_energy_eV_per_atom": 4.4, "band_gap_eV": 0.0, "states_at_fermi_level_per_eV_per_atom": 0.46, "unenhanced_sommerfeld_coefficient_mJ_per_K2_per_mol_of_atoms": 1.08, "density_g_per_cm3": 4.3, "volume_Å3_per_atom": 18.52, "magnetic_order": "none", "dimensions_of_bonding": 3, "is_polar": false, "nearest_neighbours_Å": {"Al–Al": 2.7, "Mg–Al": 2.7, "Zr–Al": 3.16}, "neighbours": {"Mg": "6 Al at 2.70 Å and 6 Zr at 3.16 Å [icosahedron]", "Zr": "9 Al (6 at 3.16 and 3 at 3.18 Å), 3 Mg at 3.16 Å and 4 Zr (1 at 3.28 and 3 at 3.31 Å)", "Al": "4 Al at 2.70 Å, 2 Mg at 2.70 Å and 6 Zr (4 at 3.16 and 2 at 3.18 Å) [icosahedron]"}, "lowest_mixture_of_other_formulas": [{"formula": "Zr6Al7", "space_group": "R-3m", "share_of_atoms": 0.433, "formation_energy_eV_per_atom": -0.558, "structure_is_by_analogy": true}, {"formula": "ZrAl2", "space_group": "P6_3/mmc", "share_of_atoms": 0.4, "formation_energy_eV_per_atom": -0.607, "structure_is_from": "the Materials Project"}, {"formula": "Mg", "share_of_atoms": 0.167}], "energy_above_that_mixture_meV_per_atom": 60}, "structure": {"cell": {"a": 5.394, "c": 13.226}, "sites": [["Mg", "3a", 0, 0, 0], ["Zr", "6c", 0, 0, 0.3759], ["Al", "9d", 0.5, 0, 0.5]], "relaxed_in": "r²SCAN", "before_relaxation": {"source": "a guess, made by putting other elements into another crystal's structure, and relaxing or resizing it with learned potentials", "space_group": "R-3m", "cell": {"a": 5.403, "c": 13.125}, "sites": [["Mg", "3a", 0, 0, 0], ["Zr", "6c", 0, 0, 0.3753], ["Al", "9d", 0.5, 0, 0.5]]}}, "notes_on_the_results": {"notes": ["The relaxed crystal is itself among the listed phases, one built by analogy with a form of Zr₂ZnAl₃.", "No lower state came from starting with parallel or opposed spins. The first, coarse run had moments, which died in the relaxation."]}, "run_times": {"relaxation_and_ground_state": ["The learned potential PET-MAD, first guess at the structure, which DFT may not use (6 atoms): 8 s on 4 vCPUs (Intel Xeon).", "r²SCAN single point, 11 runs: from 5 s (6 atoms, 432 k-points, light settings) to 14 s (12 atoms, 200 k-points, spin-polarised, light settings) on 4 vCPUs (AMD EPYC), summing to 1.7 min.", "r²SCAN single point, 2 runs (12 atoms, spin-polarised, light settings): 11 s (216 k-points) and 13 s (200 k-points) on 16 vCPUs (AMD EPYC).", "r²SCAN relaxation, 2 runs (6 atoms, 7×7×7 k-mesh, spin-polarised, 5 steps): 9 to 13 s each on 16 vCPUs (AMD EPYC).", "r²SCAN single point with band energies (6 atoms, 432 k-points, bands at 189 k-points): 14 s on 4 vCPUs (AMD EPYC).", "Together these used 20 vCPU-minutes."]}}